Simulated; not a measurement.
{"formula": "La(CN2)F", "space_group": "P2_1/m", "property": "spin–orbit splittings at the band edges", "method": {"name": "r²SCAN with spin–orbit coupling", "program": "dft", "known_error": "In our tests on 11 semiconductors with no atom heavier than tellurium, r²SCAN's split-off energies were typically 5% under the measured ones (in Carrier and Wei, arXiv:cond-mat/0403409), while its gaps are usually too narrow, and its spin splittings have had only one test against measurement (Sakano et al., arXiv:1205.3005)."}, "notes": ["The bands, and so the gap, were made self-consistent with spin–orbit coupling, with no atom moved.", "The crystal has an inversion, which with time reversal keeps every level twofold, so no band's spins are split.", "Coordinates of k are in the reciprocal axes of the conventional cell.", "The remaining notes are on the crystal's structure and ground state.", "The gap in r²SCAN is typically 20 to 30% too narrow, by our tests."], "structure": {"cell": {"a": 5.4, "b": 3.984, "c": 6.476, "beta": 104.59}, "sites": [["La", "2e", 0.1846, 0.25, 0.2976], ["C", "2e", 0.3377, 0.25, 0.8173], ["N", "2e", 0.1526, 0.25, 0.8951], ["N", "2e", 0.5126, 0.25, 0.7278], ["F", "2e", 0.84, 0.25, 0.4739]], "relaxed_in": "r²SCAN", "starting_structure": "a calculated one from the Alexandria database"}, "values": {"r²SCAN_gap_without_the_coupling_eV": 3.38, "r²SCAN_gap_with_the_coupling_eV": 3.38, "valence_top_at": "zone-boundary point k = (0.5, 0, −0.5)", "conduction_bottom_at": "zone-boundary point k = (0.5, 0, 0)", "valence_spin_splitting_meV": 0, "valence_spin_splitting_coefficient_α_eV_Å": 0, "conduction_spin_splitting_meV": 0, "conduction_spin_splitting_coefficient_α_eV_Å": 0}, "ground_state": {"method": "r²SCAN", "program": "dft", "energy_above_hull_meV_per_atom": 0, "magnetic_order": "none"}, "notes_on_the_results": {"notes": ["Without the coupling, neither edge is a threefold level that lies clear of the other bands, so no split-off energy is given."]}, "run_times": {"this_property": ["r²SCAN+SOC single point with band energies (10 atoms, 72 k-points, with a search for the band edges over many further k-points): 7 s on 16 vCPUs (AMD EPYC)."]}}